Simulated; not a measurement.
{"formula": "ZnB2O4", "space_group": "C2/c", "property": "relaxed structure and formation energy", "method": {"name": "r²SCAN", "program": "dft", "known_error": "On oxides and halides in our tests, it missed measured formation enthalpies by 0.07 eV per atom and volumes by 1% on average. Its competing phases and elements may have used any of our builds. Put on one zero, their energies agreed within 0.13 meV per atom in nine of ten, but about one magnetic run in fifty ended in another state."}, "notes": ["A learned potential took the relaxation's first steps, and DFT finished it. No distortion of lower symmetry was looked for, except any that an order of spins or orbitals brings, so the crystal may be unstable against one.", "The hull is built from a list of measured and predicted phases of these elements, in the same method. Most of those were relaxed by a learned potential and then loosely by DFT, which in a few left the potential's cell as it was.", "A label such as O1 counts that element's sites, in the structure's order.", "The formation energy is relative to hcp Zn, α-rhombohedral B and O₂ molecules.", "Our list of phases has no other structure of this formula, so none was compared.", "The gap in r²SCAN is typically 20 to 30% too narrow, by our tests."], "structure": {"cell": {"a": 9.25, "b": 5.736, "c": 4.398, "beta": 106.01}, "sites": [["Zn", "4e", 0, 0.1822, 0.25], ["B", "8f", 0.19, 0.3914, 0.8811], ["O", "8f", 0.1427, 0.4159, 0.5423], ["O", "8f", 0.1435, 0.1575, 0.9827]], "relaxed_in": "r²SCAN", "before_relaxation": {"source": "a calculated one from the Open Quantum Materials Database", "space_group": "C2/c", "cell": {"a": 9.339, "b": 5.647, "c": 4.426, "beta": 107.76}, "sites": [["Zn", "4e", 0, 0.1668, 0.25], ["B", "8f", 0.1875, 0.3921, 0.8766], ["O", "8f", 0.1399, 0.4135, 0.5363], ["O", "8f", 0.1443, 0.1532, 0.9781]]}}, "values": {"formation_energy_eV_per_atom": -2.292, "energy_above_hull_meV_per_atom": 62, "cohesive_energy_eV_per_atom": 5.89, "band_gap_eV": 5.19, "gap_is_direct": false, "least_direct_gap_eV": 5.43, "density_g_per_cm3": 4.47, "volume_Å3_per_atom": 8.01, "magnetic_order": "none", "dimensions_of_bonding": 3, "is_polar": false, "nearest_neighbours_Å": {"B–O": 1.44, "Zn–O": 2.01}, "neighbours": {"Zn": "6 O (2 at 2.01, 2 at 2.06 and 2 at 2.42 Å) [ZnO₆ octahedron, uneven bonds, angles 73 to 99°]", "B": "4 O at 1.44 to 1.52 Å", "O1": "2 B at 1.44 and 1.45 Å (122° apart) and 1 Zn at 2.06 Å", "O2": "2 B at 1.51 and 1.52 Å (87° apart) and 2 Zn at 2.01 and 2.42 Å"}, "shortest_distances_of_other_pairs_Å": {"Zn–Zn": 3.03}, "lowest_mixture_of_other_formulas": [{"formula": "Zn4B6O13", "space_group": "I-43m", "share_of_atoms": 0.657, "formation_energy_eV_per_atom": -2.308, "structure_is_from": "the Materials Project"}, {"formula": "ZnB4O7", "space_group": "Pbca", "share_of_atoms": 0.343, "formation_energy_eV_per_atom": -2.442, "structure_is_from": "the Materials Project"}], "energy_above_that_mixture_meV_per_atom": 62}, "measured": ["Measured on Zn(BO2)2 (phase not stated): density 4.2 g/cm³ (single crystal)."], "notes_on_the_results": {"notes": ["Through its 6 O, Zn shares edges with 2 Zn, and corners with 12 B. Through its 4 O, B shares an edge with 1 B, and corners with 6 Zn and 2 B (B–O–B 122°).", "No moments survive from a start with parallel spins.", "The band gap is indirect, from a point near k = (0.26, 0.32, −0.45) to Γ. The least direct gap lies at Γ. Here k is in the reciprocal axes of the conventional cell."]}, "run_times": {"relaxation_and_ground_state": ["The learned potential PET-MAD, first guess at the structure, which DFT may not use (14 atoms): 13 s on 4 vCPUs (Intel Xeon).", "r²SCAN single point, 2 runs (14 atoms): 10 s (96 k-points, spin-polarised) and 12 s (324 k-points) on 4 vCPUs (AMD EPYC).", "r²SCAN relaxation (14 atoms, 96 k-points, 6 steps): 7 s on 16 vCPUs (AMD EPYC).", "r²SCAN single point with band energies (14 atoms, 96 k-points, bands at 139 k-points): 9 s on 16 vCPUs (AMD EPYC).", "r²SCAN single point with band energies, 2 runs (14 atoms, 96 k-points): 6 s (bands at 22 k-points) and 8 s (bands at 17 k-points) on 4 vCPUs (AMD EPYC).", "Together these used 7.5 vCPU-minutes."]}}